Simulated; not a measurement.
{"formula": "Nd2Ti2O5S2", "space_group": "I4/mmm", "property": "point defect", "of": {"defect": "N on O's site", "site": ["O", "8g", 0, 0.5, 0.0958]}, "method": {"name": "HSE06 supercell at one k-point, with the atoms held where r²SCAN left them after a search in PBEsol, and corrected for its size", "program": "VASP 6.6.1, with our DFT code for the band gap and the permittivities, and pydefect 0.10.1 for the correction"}, "notes": ["Charges from +1 to −1 were calculated, in a supercell of 99 atoms whose images lie 11.5 Å apart. There, at one mean-value k-point, away from Γ, VASP relaxed eleven defect structures with PBEsol, and then, with r²SCAN, the best at each charge that the defect held. A relaxation stops, often at its first step in the second functional, once it is predicted to gain under 4 meV more in the first or 8 meV in the second, and that gain is counted. One that runs out of steps may have up to 50 meV left. The size correction (after Kumagai and Oba) uses a static permittivity of 24 to 117 by axis. Of two sites it is on the one that is lowest at a charge of −1, by 0.02 eV in PBEsol. Its other charges were started only there, and on another site its levels may differ.", "Only the nearest neighbours are listed, so longer bonds may be left out.", "A shallow level's depth isn't the hybrid's own, since the model takes its mass and permittivity from the study in r²SCAN.", "The remaining notes are on the crystal's structure and ground state.", "Nd is calculated as trivalent, with its 4f electrons held in the core, so their moment and levels are left out. Its PAW file is pslibrary's, regenerated with an added f projector that was set by agreement with VASP.", "The gap in r²SCAN is typically 20 to 30% too narrow, by our tests."], "caution": "Some of these results are doubtful; see the notes after them.", "structure": {"cell": {"a": 3.847, "c": 23.306}, "sites": [["Nd", "4e", 0, 0, 0.3349], ["Ti", "4e", 0, 0, 0.0769], ["O", "2a", 0, 0, 0], ["O", "8g", 0, 0.5, 0.0958], ["S", "4e", 0, 0, 0.2032]], "relaxed_in": "r²SCAN", "starting_structure": "a measured one from the Crystallography Open Database"}, "values": {"host_band_gap_eV": 2.03, "stable_charges": [0, -1], "transition_levels": [{"charges": "0/-1", "above_valence_band_eV": 0.0, "below_conduction_band_eV": 2.03, "kind": "shallow acceptor"}]}, "ground_state": {"method": "r²SCAN", "program": "our DFT code", "energy_above_hull_meV_per_atom": 0, "magnetic_order_without_4f_moments": "none"}, "notes_on_the_results": {"notes": ["VASP then ran HSE06 on three of the defect's structures and on the perfect cell, with the atoms held. Those are the states that were stable in r²SCAN or might become so, and the hybrid hasn't tested any other charge. The valence-band top is the perfect cell's highest level, moved by r²SCAN's step from its k-point to the true top, and the gap of 2.0 eV is HSE06's by our DFT code. The 4f electrons of Nd are held in the core, so any band edge, level or trapping that they would bring is left out.", "As the Fermi level rises through the gap, the defect's charge goes from 0 to −1. (0/−1) is shallow: no deeper state of its hole was found, and a hydrogen-like model with a calculated band mass of 0.75 free-electron masses binds it by under 0.01 eV. No positive state was found to be stable in the gap (though the crossing (+1/−1) lies only 0.12 eV inside the valence band).", "Counting from the valence-band top, the study from r²SCAN's energies, in the same gap, has (0/−1) shallow, under 0.01 eV from the valence-band top by a hydrogen-like model.", "At a charge of −1, it has 2 Ti at 1.88 Å and 2 Nd at 2.53 Å, where O had 2 Ti at 1.97 Å and 2 Nd at 2.51 Å.", "In HSE06 some of the charge is in a band at a charge of 0, so that state is left out.", "These further numbers aren't settled. A state at a charge of 0 isn't counted, since some of the charge is in a band. If it is counted, then by HSE06's own states, at +1, 0 and −1, (0/−1) lies 0.06 eV above the valence-band top. The energy of so spread a hole depends on the cell. At its one k-point, the perfect crystal's highest filled level lies 0.12 eV below the valence-band top, and the hole gains up to 0.08 eV by exchange with itself."], "on_the_method": {"known_error": "Only two deep acceptors' levels were checked, which were 0.06 and 0.13 eV deeper than measured."}}, "run_times": {"this_property": ["Our DFT code, r²SCAN single point (11 atoms, 49 k-points): 8 s on 4 vCPUs (Intel Xeon).", "Our DFT code, HSE06 single point with band energies (11 atoms, 147 k-points, bands at 2 k-points): 2.1 min on 16 vCPUs (Intel Xeon).", "Our DFT code, r²SCAN single point with band energies (11 atoms, 144 k-points, bands at 4 k-points): 9 s on 4 vCPUs (Intel Xeon).", "Our DFT code, r²SCAN DFPT Γ-point phonons, permittivity and Born charges with their ground state (11 atoms, 128 k-points, 512-point k-mesh for the field's response in a reduced basis, 1,536-point k-mesh for the sum of the electric susceptibility): 11 min on 16 vCPUs (AMD EPYC).", "pydefect, finite-size charge corrections, 16 runs: 2 to 3 s each on 4 vCPUs, summing to 39 s.", "Its runs, timed or not, include those on the perfect crystal, and the semilocal search for the defect's structures."]}}